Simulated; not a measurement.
{"formula": "AgNb2Se2S4", "space_group": "C2/m", "property": "optical response and colour of a metal", "method": {"name": "r²SCAN+rVV10", "program": "dft", "known_error": "In our tests on 21 metals, its reflectance near 633 nm missed the measured one by 4 percentage points in the median, but by 19 to 28 in copper, TiN and AuAl₂, and in an earlier test by 38 in VN."}, "notes": ["The spectrum is that of independent particles, without local fields or spin–orbit coupling. The free electrons' damping isn't calculated, but taken as 0.1 eV. The transitions between bands are smeared by 0.1 eV, and their lifetimes, which would smooth peaks and dips, are left out.", "A reflectance is a flat surface's at normal incidence, and the colour is that of its mirror reflection in daylight. They and ε are means over polarisations. The film is free-standing and has that mean ε, and the sunlight is AM1.5G. The sphere is far smaller than the wavelength, and a value for a range is a mean over photon energy.", "Local fields would change ε most for light polarised perpendicular to its layers.", "The lowest plasmon is taken as the first energy at which ε₁ rises through zero with an ε₂ under 2, or under 5 if that zero is sharp. The strongest peak of energy loss can lie far higher. Over 8 eV ε₁ often grazes zero, so the plasmon can be many eV wide, and another zero could have counted. Its energy hasn't been tested against measurement."], "structure": {"cell": {"a": 12.282, "b": 3.292, "c": 10.089, "beta": 113.09}, "sites": [["Ag", "2a", 0, 0, 0], ["Nb", "4i", 0.3138, 0, 0.7029], ["Se", "4i", 0.0096, 0, 0.2608], ["S", "4i", 0.2173, 0, 0.1323], ["S", "4i", 0.3334, 0, 0.4537]], "relaxed_in": "r²SCAN+rVV10", "starting_structure": "a calculated one from the Open Quantum Materials Database"}, "values": {"unscreened_plasma_energy_of_free_electrons_eV": 2.2, "least_unscreened_plasma_energy_over_polarisations_eV": 0.69, "polarisation_of_plasmon_and_onset": "in the direction in which the crystal conducts best", "lowest_plasmon_eV": 20.54, "interband_onset_eV": null, "reflectance_percent": {"450 nm": 35, "550 nm": 35, "633 nm": 38, "650 nm": 38}, "permittivity_at_633_nm": {"ε1": 7.1, "ε2": 10}, "interband_ε2": {"0.5 eV": 16, "0.75 eV": 11, "1 eV": 11, "1.25 eV": 8.3, "1.5 eV": 7.6, "2 eV": 10, "3 eV": 7.0, "5 eV": 12}, "colour_CIELAB": {"L*": 67, "a*": 1, "b*": 1, "C*": 1}, "sunlight_absorbed_by_an_opaque_piece_percent": 62, "daylight_through_a_10_nm_film_percent": 42, "width_of_hyperbolic_range_eV": 0.44, "absorption_of_a_small_sphere_in_water_um2_per_um3": {"400 to 700 nm": 14, "700 to 1350 nm": 6.2}, "mean_interband_ε2_from_800_to_2500_nm": 9.7}, "ground_state": {"method": "r²SCAN+rVV10", "program": "dft", "energy_above_hull_meV_per_atom": 82, "magnetic_order": "none"}, "notes_on_the_results": {"notes": ["The free electrons' plasma energy is 2.20 eV (3.5 along b, 1.4 at 47° from c and 0.7 at 24° from a). The plasmon is given for light polarised in the direction in which the crystal conducts best. That polarisation's ε₁ first rises through zero at 1.14 eV, but with an ε₂ of 6.5 that is too damped to count as a plasmon. The lowest zero that is sharp, or has little loss, is the plasmon at 20.54 eV.", "Up to 8 eV, the mean ε₂ of the transitions between bands has local peaks of 12 at 1.8 eV and 12 at 5.1 eV. For light polarised in the direction in which the crystal conducts best, the ε₂ of the transitions between bands is already over 1 at 0.3 eV, the lowest energy that is looked at, so no onset is given. A clear window, in which it stays under 1 just above the plasmon, is looked for only where the plasmon lies under 5 eV.", "At 633 nm, by axis, ε is 2.5 + 18i nearly perpendicular to the ab plane, 6.3 + 6.9i along b and 12 + 5.7i at 7° from a. Depending on the polarisation, the reflectance runs from 30 to 50%, a contrast of 20 points.", "Between 0.5 and 5 eV, a small sphere of it in water absorbs with its most prominent peak at 3.00 eV, where its cross-section for each volume is 21 μm² per μm³ and ε is 1.5 + 6.4i for the polarisation that absorbs most. By 5 eV that cross-section has risen further, to 32. The sphere's plasmon needs ε₁ near −3.5 and a small ε₂.", "From 0.51 eV to 0.95 eV the crystal is hyperbolic: ε₁ is negative for one polarisation and positive for another, and in both larger in size than ε₂. The loss matters least at 0.84 eV, where ε is −15 + 8.2i along b and 11 + 5.9i at 10° from a. Its lower end is set by the negative ε₁, and just beyond it ε is −41 + 42i along b. Its upper end is set by the negative ε₁, and just beyond it ε is −5.8 + 6.0i along b."]}, "run_times": {"this_property": ["r²SCAN+rVV10 single point with independent-particle optics (9 atoms, 400 k-points, 100-point k-mesh for the optics, 115 bands, k·p interpolation between the k-points): 41 s on 16 vCPUs (Intel Xeon)."]}}